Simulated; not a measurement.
{"formula": "Ti2PdCu2", "space_group": "P4/nmm", "property": "Bader charges", "method": {"name": "r²SCAN, with Bader's analysis of an all-electron density by linearised augmented plane waves (LAPW), on the structure that was relaxed by PAW", "program": "The DFT code, after a first analysis in the DFT code", "known_error": "LAPW is used since a first analysis by PAW showed a very flat density between the atoms. There a small change of the density can create, remove or multiply the electrons outside the atoms, and the DFT code warns that even a small error or strain can change an atom's charge by over 1 e. We give no figure for LAPW's own error, and these values are for one functional, one volume and one k-mesh, and for its default basis. A larger basis can still change or remove a faint maximum."}, "notes": ["Sites are numbered by element in the order of the structure's list, and are given only where an element's atoms differ by 0.05 e or more.", "A Bader charge is not an oxidation state: in a salt it's usually smaller, and in an alloy it also counts how the atoms share the space.", "Our own script averages the atoms' charges, and gives any maximum of the density on a bond between two like atoms of a non-metal or metalloid to those atoms.", "Electrons between the atoms, as in an electride, count as an atom's unless the density has a maximum there."], "values": {"mean_charges_e": {"Ti": 1.18, "Pd": -1.03, "Cu": -0.62}, "charges_of_unlike_sites_e": {"Ti1": 0.9, "Ti2": 1.46}, "mean_basin_volumes_Å3": {"Ti": 11.1, "Pd": 18.5, "Cu": 14.9}, "electrons_outside_the_atoms_per_formula_unit": 0.09}, "structure": {"origin_choice": 2, "cell": {"a": 3.188, "c": 13.959}, "sites": [["Ti", "2c", 0.25, 0.25, 0.0597], ["Ti", "2c", 0.25, 0.25, 0.6439], ["Pd", "2c", 0.25, 0.25, 0.26], ["Cu", "2c", 0.25, 0.25, 0.4571], ["Cu", "2c", 0.25, 0.25, 0.8436]], "relaxed_in": "r²SCAN", "starting_structure": "a calculated one, made by putting other elements into a structure from the Materials Project or the Crystallography Open Database and relaxing it with the learned potential PET-OMat"}, "ground_state": {"method": "r²SCAN", "program": "dft", "energy_above_hull_meV_per_atom": 14, "magnetic_order": "none"}, "notes_on_the_results": {"notes": ["The density has maxima away from the nuclei, whose 0.09 electrons per formula unit belong to no atom.", "Those maxima are faint: on the way to a nearby nucleus the density falls by at most 0.3%. The charges of a formula unit's atoms add up to the electrons outside the atoms, and so depend on them too.", "No other run in this record confirms LAPW's figures."]}, "run_times": {"this_property": ["r²SCAN single point with Bader charges (10 atoms, 676 k-points): 63 s on 4 vCPUs (AMD EPYC).", "r²SCAN all-electron LAPW single point with Bader charges (10 atoms, 676 k-points): 2.2 min on 4 vCPUs (Intel Xeon).", "Together these used 13 vCPU-minutes."]}}